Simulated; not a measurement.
{"formula": "SrSnB2S6", "space_group": "R-3", "property": "orbital make-up of the electronic states", "method": {"name": "r²SCAN, with Löwdin's projections of the states", "program": "our DFT code", "known_error": "In our tests on 61 crystals, our DFT code and VASP agreed within 0.05 eV on a centre and 1 point on a share nine times in ten, but another choice of orbitals often changes a share by 10 to 60% of itself, and typically moves a centre by 0.1 eV, or by 0.3 for an early metal's d and 0.7 for a metal's p."}, "notes": ["Our DFT code projects the states on free atoms' orbitals, made orthogonal by Löwdin's method, and our own script averages over energy, so counts and shares are approximate.", "A shell's centre is the mean energy of the middle 80% of its filled states, over all its element's atoms, and its marks are the means around their 10% and 90% points. Its count includes its share of the bonds, so a formally empty shell has one too.", "Energies are from the valence-band top, and states are counted down to −17 eV. A shell may have gaps between its marks, so its centre is a mean and needn't be a level. Weight in a distant band can pull a mark far out, and the centre too.", "The shares of the highest filled and the lowest empty state are means over any states that are degenerate with them. Those within 0.3 eV can differ, since a flatter band nearby can outweigh that state.", "The rest of the states lies in shells that aren't named, such as most elements' outer s, or in no orbital, as between the atoms. Most metals' empty p shells aren't projected on, so their neighbours' counts and shares take in part of that weight.", "The empty d shell of Sr is projected on for the shares, and not for the counts.", "The d shell of Sr is wide enough to take in part of the neighbours' states, so its weight in the filled states can be too high.", "These states are calculated without spin–orbit coupling, which would split Sn 5p.", "The remaining notes are on the crystal's structure and ground state.", "The gap in r²SCAN is typically 20 to 30% too narrow, by our tests."], "values": {"filled_shells": {"Sn 5s": {"electrons_per_atom": 1.2, "centre_eV": -7.77, "lower_mark_eV": -13.2, "upper_mark_eV": -3.4}, "Sn 5p": {"electrons_per_atom": 1.9, "centre_eV": null, "lower_mark_eV": null, "upper_mark_eV": -1.7}, "B 2p": {"electrons_per_atom": 2.3, "centre_eV": null, "lower_mark_eV": null, "upper_mark_eV": -2.0}, "S 3p": {"electrons_per_atom": 4.6, "centre_eV": -2.25, "lower_mark_eV": -5.6, "upper_mark_eV": -0.4}}, "shares_within_0.3_eV_of_the_valence_band_top_percent": {"S 3p": 93, "B 2p": 2, "Sr 4d": 2, "Sn 5p": 1, "Sn 5s": 1, "the rest": 2}, "shares_within_0.3_eV_of_the_conduction_band_bottom_percent": {"S 3p": 48, "Sn 5s": 24, "B 2p": 17, "Sr 4d": 1, "Sn 5p": 1, "the rest": 9}, "shares_of_the_highest_filled_state_percent": {"S 3p": 98, "the rest": 1}, "shares_of_the_lowest_empty_state_percent": {"S 3p": 48, "Sn 5s": 24, "B 2p": 20, "the rest": 8}}, "structure": {"cell": {"a": 6.119, "c": 20.93}, "sites": [["Sr", "3a", 0, 0, 0], ["Sn", "3b", 0, 0, 0.5], ["B", "6c", 0, 0, 0.2339], ["S", "18f", 0.019, 0.3045, 0.2393]], "relaxed_in": "r²SCAN", "starting_structure": "a calculated one from the Open Quantum Materials Database"}, "ground_state": {"method": "r²SCAN", "program": "our DFT code", "energy_above_hull_meV_per_atom": 85, "magnetic_order": "none"}, "notes_on_the_results": {"notes": ["Part of Sn 5p lies far down, among the s bands, which pull its lower mark down to −13.0 eV, and can pull its centre too, which comes out at −5.64 eV, so neither is given as a value.", "Part of B 2p lies far down, among the s bands, which pull its lower mark down to −12.5 eV, and can pull its centre too, which comes out at −6.23 eV, so neither is given as a value."]}, "run_times": {"this_property": ["Our DFT code, r²SCAN single point with density of states, 2 runs (10 atoms, 5×5×5 k-mesh, 11×11×11 k-mesh for the density of states): 10 to 14 s each on 16 vCPUs (AMD EPYC).", "Of these, the runs added for the analysis of the shells (methods run: r²SCAN) used 2.7 vCPU-minutes.", "Of these, the runs added for the analysis of the band edges (methods run: r²SCAN) used 3.7 vCPU-minutes.", "A calculation may also rest on runs that weren't added for it."]}}